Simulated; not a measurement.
{"formula": "CaFeOS", "space_group": "P6_3mc", "property": "refractive index and optical absorption", "method": {"name": "r²SCAN by independent particles, moved to HSE06's gap, without excitons, local fields, phonons or spin–orbit coupling", "program": "dft", "known_error": "We have no test on magnets, and in our tests on 54 other crystals with direct gaps over 1.2 eV, it missed the refractive index measured below the gap by 3% on average."}, "notes": ["The onsets share the error of HSE06's gap. In our tests on 44 magnetic insulators of 3d metals, HSE06 missed the measured gap, mostly an edge of absorption, by 0.7 eV on average, and was usually too wide.", "The remaining notes are on the crystal's structure and ground state.", "r²SCAN can choose the wrong magnetic order, or give one to a crystal that really has none.", "r²SCAN puts the magnetic metals Cr, Fe and Co too low in energy beside many of their compounds, so this crystal's energy above the hull may be too high."], "caution": "Some of these results are doubtful; see the notes after them.", "structure": {"cell": {"a": 3.753, "c": 11.154}, "sites": [["Ca", "2b", "1/3", "2/3", 0], ["Fe", "2a", 0, 0, 0.2342], ["O", "2a", 0, 0, 0.0678], ["S", "2b", "1/3", "2/3", 0.3164]], "relaxed_in": "r²SCAN", "starting_structure": "a measured one from the Crystallography Open Database"}, "values": {"refractive_index_at_long_wavelengths": 2.17, "electronic_permittivity": 4.71, "refractive_index_at_589_nm": 2.27, "refractive_index_at_589_nm_by_polarisation": {"across c": 2.36, "along c": 2.1}, "birefringence_at_long_wavelengths": 0.211, "birefringence_at_589_nm": 0.278, "abbe_number": 12, "onset_of_direct_absorption_at_1_per_μm_eV": 3.0, "onset_above_band_gap_eV": 0.44, "onset_of_direct_absorption_at_10_per_μm_eV": 3.25, "direct_absorption_at_589_nm_per_μm": 0, "efficiency_of_an_ideal_solar_cell_0.5_μm_thick_by_direct_absorption_percent": 3.7}, "ground_state": {"method": "r²SCAN", "program": "dft", "energy_above_hull_meV_per_atom": 44, "magnetic_order": "antiferromagnetic"}, "notes_on_the_results": {"notes": ["Every transition is moved up by 2.15 eV, which makes the least direct gap 3.00 eV, as in HSE06. The band gap in HSE06 is 2.56 eV, and without phonons nothing is absorbed between the two.", "The transition across r²SCAN's least direct gap is weak: its Kane energy 2|p|²/m is 0.04 eV, as a mean over polarisations (0.05 across c and 0.00 along c). No transition at that point up to 3.0 eV higher has a mean Kane energy of 1 eV.", "Some polarisation reaches 1 per μm at 3.00 eV, and at 3.11 eV all of them do, a spread of 0.11 eV. By axis, it is first reached at 3.00 eV across c and 3.11 eV along c.", "Up to 10 eV, the mean ε₂, smoothed, has peaks of 2.4 at 3.4 eV, 2.1 at 4.2 eV, 4.8 at 4.8 eV and 5.3 at 7.6 eV.", "Sunlight (AM1.5G) offers 5.5 mA/cm² above the band gap of 2.56 eV, of which a film 500 nm thick on a mirror, with no reflection at its front, absorbs 1.8 by direct transitions. With only the radiative loss of a perfect absorber with that gap, a film's efficiency would be 3.7%. With so indirect a gap a real film also absorbs with a phonon's help, as silicon does, and could be far more efficient. That is as uncertain as the absorption near the edge.", "The shift exceeds the gap that it corrects, so the strength of the absorption near the edge is uncertain. Where that absorption is strong, the index is uncertain too, even at long wavelengths. In a magnet one shift for all transitions is crude, and those within an ion's own shell, which colour many such crystals, are missing. Its magnetic order, with its orbitals, has less symmetry than the given structure, and so adds to any difference between polarisations. Domains, or warmth, would average that part out.", "The order of its spins splits polarisations that the given structure makes alike, so the spread of the onsets is unsure, and the birefringence may owe something to that order.", "The remaining notes are on the crystal's structure and ground state.", "In its magnetic order, a distortion shifts atoms by up to 0.08 Å, which is averaged out in the structure that is given.", "Without a U, the gap in r²SCAN of a compound with moments on an open d shell can be several times too narrow."]}, "run_times": {"this_property": ["HSE06 single point with band energies (16 atoms, 30 k-points, bands at 3 k-points, spin-polarised): 50 s on 16 vCPUs (AMD EPYC).", "r²SCAN single point with independent-particle optics, 2 runs (16 atoms, 288 k-points, spin-polarised): 37 s (1 k-point for the optics, 62 empty bands) and 12 min (95 empty bands) on 16 vCPUs (AMD EPYC).", "Together these used 3.6 vCPU-hours."]}}